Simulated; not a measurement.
{"formula": "Ni2CuAl", "space_group": "P4/mmm", "property": "surface energy and work function", "of": {"face": "(1 0 0)", "terminations": ["NiAl, with NiCu at 1.83 Å beneath it as cut", "NiCu, with NiAl at 1.83 Å beneath it as cut"]}, "method": {"name": "r²SCAN on a slab", "program": "dft", "known_error": "In our r²SCAN tests, work functions were 0.2 eV too low on average and up to 0.7 (37 faces of 16 crystals), and five elements' mean surface energies within 21% of measurement; compounds' are untested."}, "notes": ["The slab has no spin, so any moment that Ni would take up at the face is left out.", "The surface stress is rough: in our test on one face of a metal, it went from 0.8 to 1.9 N/m with the mesh and the thickness.", "The cut breaks 16.4 Cu–Al (2.59 Å), 16.4 Ni–Al (2.48 Å), 16.4 Ni–Cu (2.48 Å) and 16.4 Ni–Ni (2.59 Å) bonds per nm², for the two new faces together.", "The slab's two sides differ, so its energy and stress are their means, and any pair of numbers is in the order of the terminations.", "The slab is bare and stoichiometric. A learned potential (PET-OMat) chose its cut and starting positions, from which r²SCAN relaxed it, with its middle held. A reconstruction may have been missed, and no other thickness was tried."], "values": {"mean_surface_energy_J_per_m2": 2.32, "work_function_eV": [4.59, 4.67], "mean_tensile_surface_stress_averaged_over_directions_N_per_m": 1.6, "outer_atoms_move_out_from_slab_middle_A": [{"Ni": -0.07, "Al": 0.01}, {"Ni": -0.13, "Cu": -0.02}]}, "structure": {"cell": {"a": 3.667, "c": 3.332}, "sites": [["Ni", "2e", 0, 0.5, 0.5], ["Cu", "1a", 0, 0, 0], ["Al", "1c", 0.5, 0.5, 0]], "relaxed_in": "r²SCAN", "starting_structure": "a calculated one from the Open Quantum Materials Database", "slab": {"atoms": 16, "thickness_A": 14.7, "surface_cell": {"a": 3.33, "b": 3.67, "gamma": 90.0}}}, "ground_state": {"method": "r²SCAN", "program": "dft", "energy_above_hull_meV_per_atom": 0, "magnetic_order": "none"}, "run_times": {"this_property": ["The learned potential PET-OMat, first guess at the structure, which DFT may not use (4 atoms): 17 s on 4 vCPUs (Intel Xeon).", "The learned potential PET-OMat, screening and relaxations of candidate slabs, 3 runs (at most 112 atoms): from 28 s (1 face) to 60 s (13 faces) on 16 vCPUs, summing to 1.9 min.", "r²SCAN relaxation in a fixed cell, 3 runs (cell with vacuum, 4 steps): from 11 s (20 atoms, 100 k-points) to 47 s (28 atoms, 64 k-points) on 16 vCPUs, summing to 90 s.", "r²SCAN single point, 3 runs (cell with vacuum): from 18 s (28 atoms, 121 k-points) to 51 s (16 atoms, 255 k-points) on 16 vCPUs, summing to 98 s.", "r²SCAN single point, 3 runs (4 atoms): from 30 s (4,500 k-points) to 69 s (3,872 k-points) on 4 vCPUs (Intel Xeon), summing to 2.5 min.", "Together these used 92 vCPU-minutes.", "These runs were for 3 cuts of its faces together."]}}